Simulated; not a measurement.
{"formula": "BaCaGa2", "space_group": "Pnma", "property": "optical response and colour of a metal", "method": {"name": "r²SCAN", "program": "dft", "known_error": "In our tests on 21 metals, its reflectance near 633 nm missed the measured one by 4 percentage points in the median, but by 19 to 28 in copper, TiN and AuAl₂, and in an earlier test by 38 in VN."}, "notes": ["The spectrum is that of independent particles, without local fields or spin–orbit coupling. The free electrons' damping isn't calculated, but taken as 0.1 eV. The transitions between bands are smeared by 0.1 eV, and their lifetimes, which would smooth peaks and dips, are left out.", "A reflectance is a flat surface's at normal incidence, and the colour is that of its mirror reflection in daylight. They and ε are means over polarisations. The film is free-standing and has that mean ε, and the sunlight is AM1.5G. The sphere is far smaller than the wavelength, and a value for a range is a mean over photon energy. The dip is the lowest clear local minimum from 390 to 750 nm, and its place is only rough.", "The lowest plasmon is taken as the first energy at which ε₁ rises through zero with an ε₂ under 2, or under 5 if that zero is sharp. The strongest peak of energy loss can lie far higher. Over 8 eV ε₁ often grazes zero, so the plasmon can be many eV wide, and another zero could have counted. Its energy hasn't been tested against measurement."], "values": {"unscreened_plasma_energy_of_free_electrons_eV": 1.27, "least_unscreened_plasma_energy_over_polarisations_eV": 1.08, "polarisation_of_plasmon_and_onset": "along a", "lowest_plasmon_eV": 10.56, "interband_onset_eV": null, "reflectance_percent": {"450 nm": 45, "550 nm": 57, "633 nm": 53, "650 nm": 52}, "permittivity_at_633_nm": {"ε1": 2.9, "ε2": 20}, "dip_in_reflectance": {"wavelength_nm": 390, "reflectance_percent": 36}, "interband_ε2": {"0.5 eV": 32, "0.75 eV": 22, "1 eV": 16, "1.25 eV": 17, "1.5 eV": 19, "2 eV": 20, "3 eV": 6.9, "5 eV": 4.7}, "colour_CIELAB": {"L*": 80, "a*": -7, "b*": 9, "C*": 12}, "sunlight_absorbed_by_an_opaque_piece_percent": 51, "daylight_through_a_10_nm_film_percent": 27, "width_of_hyperbolic_range_eV": 0.0, "absorption_of_a_small_sphere_in_water_um2_per_um3": {"400 to 700 nm": 25, "700 to 1350 nm": 5.2}, "mean_interband_ε2_from_800_to_2500_nm": 20}, "structure": {"cell": {"a": 8.317, "b": 7.397, "c": 8.348}, "sites": [["Ba", "4c", 0.0256, 0.25, 0.1722], ["Ca", "4c", 0.1787, 0.25, 0.6743], ["Ga", "8d", 0.1369, 0.5782, 0.4529]], "relaxed_in": "r²SCAN", "starting_structure": "a calculated one from the Alexandria database"}, "ground_state": {"method": "r²SCAN", "program": "dft", "energy_above_hull_meV_per_atom": 29, "magnetic_order": "none"}, "notes_on_the_results": {"notes": ["The free electrons' plasma energy is 1.27 eV (1.4 along a, 1.3 along b and 1.1 along c). The plasmon is given for light polarised along a, where the crystal conducts best. That polarisation's ε₁ first rises through zero at 0.38 eV, but with an ε₂ of 36 that is too damped to count as a plasmon. The lowest zero that is sharp, or has little loss, is the plasmon at 10.56 eV.", "Up to 8 eV, the mean ε₂ of the transitions between bands has a local peak of 20 at 2.0 eV. For light polarised along a, the ε₂ of the transitions between bands is already over 1 at 0.3 eV, the lowest energy that is looked at, so no onset is given. A clear window, in which it stays under 1 just above the plasmon, is looked for only where the plasmon lies under 5 eV.", "At 633 nm, by axis, ε is 9.6 + 22i along a, −2.8 + 20i along b and 1.9 + 18i along c. Depending on the polarisation, it reflects 50% along a, 57% along b and 51% along c, a contrast of 6 points by the unrounded values.", "The absorption of a small sphere of it in water has no strong, clear peak between 0.5 and 5 eV, but rises to 85 μm² per μm³ by 5 eV. The sphere's plasmon needs ε₁ near −3.5 and a small ε₂.", "From 2.97 eV to 5.50 eV, ε₁ is negative for one polarisation and positive for another, and that is the widest of several such stretches. But to count as hyperbolic it has to be larger in size than ε₂ in both, and no such range is 0.05 eV wide. Within that stretch it comes nearest at 4.20 eV, where ε is −0.95 + 5.2i along a, −2.6 + 5.9i along b and 1.1 + 5.0i along c."]}, "run_times": {"this_property": ["r²SCAN single point with independent-particle optics (16 atoms, 128 k-points, 271 bands, k·p interpolation between the k-points): 72 s on 16 vCPUs (AMD EPYC)."]}}